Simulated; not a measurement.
{"formula": "SmBr3", "space_group": "Cmcm", "property": "Raman spectrum", "method": {"name": "harmonic modes at Γ, from force constants by displacements in r²SCAN+rVV10, and Born charges and Raman tensors by perturbation theory in r²SCAN, with Placzek's formula for a powder's areas at 532 nm and 300 K, off resonance", "program": "Our DFT code, with our own scripts for the modes, their symmetries and their areas", "known_error": "In our tests on 40 insulators, half of 110 measured Raman lines were met within 1.4%, and nine in ten within 7%; the line of largest area was the one that is measured strongest in 8 of 10 crystals (whose spectra we took from memory), and no efficiency was set against a measured one."}, "notes": ["Strongest means of largest area. Widths aren't calculated, and a narrow line may stand taller.", "Only a few kinds of bond are examined in naming a mode's motion, so it may also stretch others.", "Our tests of these vibrations against measurement had no crystal with a partly filled 4f shell in the core.", "The remaining notes are on the crystal's structure and ground state.", "Only estimates put some other structures of this formula higher, so one may still be lower. They rest partly on a stored DFT result in VASP's r²SCAN+rVV10, shifted by a fit to the scale of our DFT code's r²SCAN+rVV10, and partly on a structure that a learned potential relaxed, and DFT didn't.", "Sm is calculated as trivalent, with its 4f electrons held in the core, so their moment and levels are left out. Its PAW file is pslibrary's, regenerated with an added f projector that was set by agreement with VASP.", "Sm's empty 4f level may really lie below the conduction band, and narrow the gap.", "The gap in r²SCAN+rVV10 is usually too narrow, unless a real 4f level lies inside it."], "structure": {"cell": {"a": 4.03, "b": 12.712, "c": 9.103}, "sites": [["Sm", "4c", 0, 0.2428, 0.25], ["Br", "4c", 0, 0.582, 0.25], ["Br", "8f", 0, 0.1458, 0.5657]], "relaxed_in": "r²SCAN+rVV10", "starting_structure": "a calculated one from the Materials Project"}, "values": {"lines_allowed_by_symmetry": 12, "strongest_line_cm-1": 159, "strongest_line_percent_of_area": 38, "strongest_line_efficiency_1e-9_per_cm_per_sr": 160, "total_efficiency_1e-9_per_cm_per_sr": 410, "lines": [{"frequency_cm-1": 55, "symmetry": "Ag", "area_percent_of_strongest": 21, "kinetic_energy_and_motion": "Sm 59%, Br 41%"}, {"frequency_cm-1": 66, "symmetry": "B1g", "area_percent_of_strongest": "<1", "kinetic_energy_and_motion": "Sm 65%, Br 35%"}, {"frequency_cm-1": 68, "symmetry": "B3g", "area_percent_of_strongest": "<1", "kinetic_energy_and_motion": "Br 89%"}, {"frequency_cm-1": 93, "symmetry": "B3g", "area_percent_of_strongest": 3, "kinetic_energy_and_motion": "Br 61%, Sm 39%"}, {"frequency_cm-1": 112, "symmetry": "B1g", "area_percent_of_strongest": 11, "kinetic_energy_and_motion": "Br 100%"}, {"frequency_cm-1": 118, "symmetry": "B3g", "area_percent_of_strongest": "<1", "kinetic_energy_and_motion": "Br 99%"}, {"frequency_cm-1": 118, "symmetry": "B2g", "area_percent_of_strongest": 15, "kinetic_energy_and_motion": "Br 100%"}, {"frequency_cm-1": 139, "symmetry": "Ag", "area_percent_of_strongest": 52, "kinetic_energy_and_motion": "Br 88%"}, {"frequency_cm-1": 143, "symmetry": "B1g", "area_percent_of_strongest": 5, "kinetic_energy_and_motion": "Br 65%, Sm 35%; stretches Sm–Br"}, {"frequency_cm-1": 159, "symmetry": "Ag", "area_percent_of_strongest": 100, "kinetic_energy_and_motion": "Br 99%"}, {"frequency_cm-1": 167, "symmetry": "B3g", "area_percent_of_strongest": "<1", "kinetic_energy_and_motion": "Br 51%, Sm 49%; stretches Sm–Br"}, {"frequency_cm-1": 172, "symmetry": "Ag", "area_percent_of_strongest": 56, "kinetic_energy_and_motion": "Br 72%, Sm 28%; stretches Sm–Br"}], "optical_modes_by_where_symmetry_allows_them": {"Raman": "4Ag + 3B1g + B2g + 4B3g", "infrared": "3B1u + 3B2u + 2B3u", "neither Raman nor infrared": "Au"}, "mean_electronic_permittivity": 4.19}, "ground_state": {"method": "r²SCAN+rVV10", "program": "our DFT code", "energy_above_hull_meV_per_atom": 0, "magnetic_order_without_4f_moments": "none"}, "notes_on_the_results": {"notes": ["In the vibration at 159 cm⁻¹, with the largest move of an atom taken as 0.1 Å, the first-order changes of length include −0.07 to +0.08 Å for Sm–Br (2.87 to 3.13 Å long, and changing most at 2.87).", "For the three strongest lines, the sites with at least 15% of the kinetic energy are: Br2 (68%) and Br1 (31%) in the Ag line at 159 cm⁻¹; Br1 (40%), Br2 (32%) and Sm (28%) in the Ag line at 172 cm⁻¹; Br2 (88%) in the Ag line at 139 cm⁻¹. An element's sites are numbered in the structure's order.", "A separate calculation of its harmonic spectrum, by frozen waves, found no imaginary mode at its own wavevectors."]}, "run_times": {"this_property": ["Our DFT code, r²SCAN+rVV10 finite-difference Γ-point phonons with their ground state (8 atoms, 40 k-points): 3.0 min on 16 vCPUs (Intel Xeon).", "Our DFT code, r²SCAN DFPT permittivity and Born charges with their ground state (8 atoms, 40 k-points, 80-point k-mesh for the field's response in a reduced basis, 192-point k-mesh for the sum of the electric susceptibility): 2.4 min on 4 vCPUs (AMD EPYC).", "Our DFT code, r²SCAN DFPT Raman tensors and χ⁽²⁾ with their ground state (8 atoms, 12 k-points, 192-point k-mesh for the field's response in a reduced basis): 16 min on 16 vCPUs (Intel Xeon).", "Together these used 5.1 vCPU-hours."]}}